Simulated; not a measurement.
{"series": "F, at the dangling bond that H161 leaves in a stack of Si₃N₄ on the polar faces of Al₀.₂₅Ga₀.₇₅N, and in stacks of the same bonding, by the channel's share of Al", "what_changes": "the channel's share of Al", "about": "These values are gathered from the members' own records, and the series may have further members that aren't given here. A pair of members is compared in the methods that have both. The methods disagree on it if two put it in opposite orders, each by more than any stated margin, and it's otherwise too close to tell if one is within that margin. Signs are counted likewise. A percentage is null where the mean size is within the margin. Agreement between methods doesn't show that they're right.", "quantities": [{"quantity": "the binding energy against the free atoms or radicals, in eV, with the Fermi level at mid-gap in the material that each member names", "methods_and_checks": [{"for": ["0%: a dangling bond on N, backed by three Ga, with GaN"], "about": "Plane-wave PAW DFT, with waves that fade out about a cutoff of 510 eV and end at 561, the one k-point (¼, ¼, ¼) and 0.01 eV of Gaussian smearing. The meta-GGA r²SCAN and the screened hybrid HSE06 each relaxed all the atoms, at a fixed lattice. The learned potential PET-MAD proposed the forms. Each defect is in its lowest held charge, and a group such as OH is whole unless a note says otherwise. A layer's band edges are calculated apart, in the same functional on a k-mesh, and lined up by the potential at its inner atoms. They are the bulk material's, and lack a thin layer's confinement, though a monolayer's are those of the lone sheet. A crystal's have r²SCAN's shift from spin–orbit coupling, which nothing else has, and a glass's lie in the tails of its bands. Against 10 measured activation energies of H₂'s reaction with dangling bonds and of the H's loss, with zero-point terms, HSE06 was 0.35 eV off on average (16% of their size). That missed our marks, but beat predicting no change between like cases. The others' mean misses were: HISS 0.36 eV (17%), r²SCAN 0.39 eV (18%). At the Si and Ge of a channel, its barriers counted from H₂ in the gas were on average 0.33 eV too low (21%), and its energies to free an H atom 0.48 eV too high (18%). Some of the measured barriers count from H₂ dissolved in the oxide, which could move that first error by 0.1 eV (6%) either way. Those are all in Si, SiGe, SiC or SiO₂, and no other material's, passivant's or step's energy was checked. r²SCAN's anharmonic X–H stretches were on average 2.6% from 12 measured ones, some of them on free surfaces. That failed our check, as it did no better between like cases than predicting no change. Against 10 measured levels of dangling bonds at Si and SiC under SiO₂, HSE06 was 0.58 eV off on average (28% of the gap). That failed our check, as it did no better between like cases than predicting no change. On Si its +1/0 levels were on average 0.31 eV too low (28%), and its 0/−1 levels 0.13 eV too high (12%). On SiC those of a C adatom over a second-layer C, which may not be the measured centre, were 2.01 eV too high (62%). On the hollow site, which was tried afterwards, its +1/0 level was 0.43 eV too low (13%), and its 0/−1 level 0.92 eV too high (28%). Against 46 measured levels of main-group defects in bulk crystals, placed in the middle of such stacks' channels, HSE06 gave a value for 43, and was 0.13 eV off on average (7% of the gap). That missed our marks, but beat predicting no change between like cases. Against 24 measured levels of transition metals placed likewise, HSE06 was 0.18 eV off on average (13% of the gap). That passed our check. Against 9 measured levels in insulators, which are less surely assigned, HSE06 gave a value for 7, and was 0.54 eV off on average (8% of the insulator's calculated gap), mostly too low. That missed our marks, but beat predicting no change between like cases. Against 36 measured valence offsets at insulators, HSE06 was 0.73 eV off on average (36% of their size), mostly too low. That missed our marks, but beat predicting no change between like cases. HSE06's isotropic hyperfine couplings were a median of 22% from 9 measured ones. That missed our marks, but beat predicting no change between like cases. For Si₃N₄ on the polar faces of GaN, the HSE06 barrier for holes from amorphous Si₃N₄ into GaN, at its (0001) face, is 0.10 eV (23%) over the median of 4 laboratories' measurements, which span 1.6 eV. For Si₃N₄ on the polar faces of GaN, the HSE06 barrier for holes from GaN into amorphous Si₃N₄, at its (000-1) face, is 0.51 eV (11% of the latter layer's calculated gap) under the median of 2 laboratories' measurements. At the nitride's K centre (a dangling bond on Si with three N behind it), HSE06 had the neutral's spin on that Si, as measured, at 6 of 6 sites, and the measured negative U at 2 of 6 sites (with no value at 1). The mean of its two levels was 1.22 eV too low (27% of the gap). This is no independent check. "}, {"for": ["25%: a dangling bond on N, backed by two Ga and one Al, with Al₀.₂₅Ga₀.₇₅N"], "about": "Plane-wave PAW DFT, with waves that fade out about a cutoff of 510 eV and end at 561, the one k-point (¼, ¼, ¼) and 0.01 eV of Gaussian smearing. The meta-GGA r²SCAN and the screened hybrid HSE06 each relaxed all the atoms, at a fixed lattice. The learned potential PET-MAD proposed the forms. Each defect is in its lowest held charge, and a group such as OH is whole unless a note says otherwise. A layer's band edges are calculated apart, in the same functional on a k-mesh, and lined up by the potential at its inner atoms. They are the bulk material's, and lack a thin layer's confinement, though a monolayer's are those of the lone sheet. A crystal's have r²SCAN's shift from spin–orbit coupling, which nothing else has, and a glass's lie in the tails of its bands. Against 10 measured activation energies of H₂'s reaction with dangling bonds and of the H's loss, with zero-point terms, HSE06 was 0.35 eV off on average (16% of their size). That missed our marks, but beat predicting no change between like cases. The others' mean misses were: HISS 0.36 eV (17%), r²SCAN 0.39 eV (18%). At the Si and Ge of a channel, its barriers counted from H₂ in the gas were on average 0.33 eV too low (21%), and its energies to free an H atom 0.48 eV too high (18%). Some of the measured barriers count from H₂ dissolved in the oxide, which could move that first error by 0.1 eV (6%) either way. Those are all in Si, SiGe, SiC or SiO₂, and no other material's, passivant's or step's energy was checked. r²SCAN's anharmonic X–H stretches were on average 2.6% from 12 measured ones, some of them on free surfaces. That failed our check, as it did no better between like cases than predicting no change. Against 10 measured levels of dangling bonds at Si and SiC under SiO₂, HSE06 was 0.58 eV off on average (28% of the gap). That failed our check, as it did no better between like cases than predicting no change. On Si its +1/0 levels were on average 0.31 eV too low (28%), and its 0/−1 levels 0.13 eV too high (12%). On SiC those of a C adatom over a second-layer C, which may not be the measured centre, were 2.01 eV too high (62%). On the hollow site, which was tried afterwards, its +1/0 level was 0.43 eV too low (13%), and its 0/−1 level 0.92 eV too high (28%). Against 46 measured levels of main-group defects in bulk crystals, placed in the middle of such stacks' channels, HSE06 gave a value for 43, and was 0.13 eV off on average (7% of the gap). That missed our marks, but beat predicting no change between like cases. Against 24 measured levels of transition metals placed likewise, HSE06 was 0.18 eV off on average (13% of the gap). That passed our check. Against 9 measured levels in insulators, which are less surely assigned, HSE06 gave a value for 7, and was 0.54 eV off on average (8% of the insulator's calculated gap), mostly too low. That missed our marks, but beat predicting no change between like cases. Against 36 measured valence offsets at insulators, HSE06 was 0.73 eV off on average (36% of their size), mostly too low. That missed our marks, but beat predicting no change between like cases. HSE06's isotropic hyperfine couplings were a median of 22% from 9 measured ones. That missed our marks, but beat predicting no change between like cases. For Si₃N₄ on the polar faces of Al₀.₂₅Ga₀.₇₅N, the HSE06 barrier for holes from Al₀.₂₅Ga₀.₇₅N into amorphous Si₃N₄, at its (0001) face, is 0.83 eV (19% of the latter layer's calculated gap) under one laboratory's measurement. For Si₃N₄ on the polar faces of Al₀.₂₅Ga₀.₇₅N, the HSE06 barrier for electrons from Al₀.₂₅Ga₀.₇₅N into amorphous Si₃N₄, at its (0001) face, is 0.70 eV (94%) over one laboratory's measurement. At the nitride's K centre (a dangling bond on Si with three N behind it), HSE06 had the neutral's spin on that Si, as measured, at 6 of 6 sites, and the measured negative U at 2 of 6 sites (with no value at 1). The mean of its two levels was 1.22 eV too low (27% of the gap). This is no independent check. "}], "members": [{"member": "0%: a dangling bond on N, backed by three Ga, with GaN", "note": "At mid-gap HSE06 has the charge −1 when bare, and −2 with the passivant. The stack was built round an H atom at this site, so a larger passivant may have less room than one that was there as the insulator grew. In HSE06's charge −1 the passivant has left the defect's own atoms, and bonds to Si204. In HSE06's charge −2 the passivant has left the defect's own atoms, and bonds to Si204. Bare: In HSE06's charge +1 and −1 every held start rebonded, so that the defect left the site at which it was made, or spread into the glass. A level to a charge that stayed includes that rearrangement, which needn't be undone when the carrier returns. Bare: In r²SCAN charge 0 lies 0.51 eV lower, by its relaxation alone, once the defect has moved to a site nearby, which isn't counted here. Bare: In HSE06's charge +1 the defect's rebonding has left Si222 short of a bond, about 4 Å away and 3.0 Å into the amorphous Si₃N₄ from interface 2, the N face, (000-1), of GaN under Si₃N₄. A carrier on such an atom counts as staying at the defect, but the place given and the model of the images don't follow it there. Bare: In HSE06's charge +1 the stack's own anions have bonded to each other (N173–N237), which takes two holes. A level that makes such a bond may be the stack's own, and the search reaches it beside only some defects. With the passivant: In HSE06's charge −1 and −2 every held start rebonded, so that the defect left the site at which it was made, or spread into the glass. With the passivant: In r²SCAN charge 0 is the lowest in part of the gap, by its relaxation alone, once the defect has moved to a site nearby, which isn't counted here. With the passivant: In charge −1 the atoms ended in different forms in HSE06 and r²SCAN, so part of their difference is one of structure. ", "HSE06": 4.45, "r²SCAN": 4.83}, {"member": "25%: a dangling bond on N, backed by two Ga and one Al, with Al₀.₂₅Ga₀.₇₅N", "note": "At mid-gap HSE06 has the charge −1 when bare, and −2 with the passivant. The stack was built round an H atom at this site, so a larger passivant may have less room than one that was there as the insulator grew. In HSE06's charge 0 the passivant has left the defect's own atoms, and bonds to Si221. In HSE06's charge −1 the passivant has left the defect's own atoms, and bonds to Si221. In HSE06's charge −2 the passivant has left the defect's own atoms, and bonds to Si221. Bare: In HSE06's charge +1 and −1 every held start rebonded, so that the defect left the site at which it was made, or spread into the glass. A level to a charge that stayed includes that rearrangement, which needn't be undone when the carrier returns. Bare: In r²SCAN charge 0 lies 0.50 eV lower, by its relaxation alone, once the defect has moved to a site nearby, which isn't counted here. Bare: In HSE06's charge +1 the stack's own anions have bonded to each other (N173–N237), which takes two holes. A level that makes such a bond may be the stack's own, and the search reaches it beside only some defects. With the passivant: In HSE06's charge 0, −1 and −2 every held start rebonded, so that the defect left the site at which it was made, or spread into the glass. With the passivant: In r²SCAN charge 0 is the lowest in part of the gap, by its relaxation alone, once the defect has moved to a site nearby, which isn't counted here. With the passivant: In HSE06's charge −2 one of the stack's own H atoms has left its bond (N13–H174), which makes another defect. Its energy and levels include that reaction.", "HSE06": 3.3, "r²SCAN": 3.72}], "agreement": {"margin": 0.05, "all methods": {"on_each_member's_sign": {"agree": 2, "disagree": 0}, "on_each_pair's_order": {"agree": 1, "disagree": 0}}, "r²SCAN against HSE06": {"on_each_member's_sign": {"agree": 2, "disagree": 0}, "on_each_pair's_order": {"agree": 1, "disagree": 0}, "mean_difference": 0.4, "mean_absolute_difference_as_percent_of_the_mean_size": 10.3, "mean_absolute_difference_in_changes_between_members_as_percent_of_their_mean_size": 3.5}}}, {"quantity": "the energy that passivation takes up, in eV, with atoms exchanged with their elements and the Fermi level at mid-gap in the material that each member names", "methods_and_checks": [{"for": ["0%: a dangling bond on N, backed by three Ga, with GaN"], "about": "Plane-wave PAW DFT, with waves that fade out about a cutoff of 510 eV and end at 561, the one k-point (¼, ¼, ¼) and 0.01 eV of Gaussian smearing. The meta-GGA r²SCAN and the screened hybrid HSE06 each relaxed all the atoms, at a fixed lattice. The learned potential PET-MAD proposed the forms. Each defect is in its lowest held charge, and a group such as OH is whole unless a note says otherwise. A layer's band edges are calculated apart, in the same functional on a k-mesh, and lined up by the potential at its inner atoms. They are the bulk material's, and lack a thin layer's confinement, though a monolayer's are those of the lone sheet. A crystal's have r²SCAN's shift from spin–orbit coupling, which nothing else has, and a glass's lie in the tails of its bands. Against 10 measured activation energies of H₂'s reaction with dangling bonds and of the H's loss, with zero-point terms, HSE06 was 0.35 eV off on average (16% of their size). That missed our marks, but beat predicting no change between like cases. The others' mean misses were: HISS 0.36 eV (17%), r²SCAN 0.39 eV (18%). At the Si and Ge of a channel, its barriers counted from H₂ in the gas were on average 0.33 eV too low (21%), and its energies to free an H atom 0.48 eV too high (18%). Some of the measured barriers count from H₂ dissolved in the oxide, which could move that first error by 0.1 eV (6%) either way. Those are all in Si, SiGe, SiC or SiO₂, and no other material's, passivant's or step's energy was checked. r²SCAN's anharmonic X–H stretches were on average 2.6% from 12 measured ones, some of them on free surfaces. That failed our check, as it did no better between like cases than predicting no change. Against 10 measured levels of dangling bonds at Si and SiC under SiO₂, HSE06 was 0.58 eV off on average (28% of the gap). That failed our check, as it did no better between like cases than predicting no change. On Si its +1/0 levels were on average 0.31 eV too low (28%), and its 0/−1 levels 0.13 eV too high (12%). On SiC those of a C adatom over a second-layer C, which may not be the measured centre, were 2.01 eV too high (62%). On the hollow site, which was tried afterwards, its +1/0 level was 0.43 eV too low (13%), and its 0/−1 level 0.92 eV too high (28%). Against 46 measured levels of main-group defects in bulk crystals, placed in the middle of such stacks' channels, HSE06 gave a value for 43, and was 0.13 eV off on average (7% of the gap). That missed our marks, but beat predicting no change between like cases. Against 24 measured levels of transition metals placed likewise, HSE06 was 0.18 eV off on average (13% of the gap). That passed our check. Against 9 measured levels in insulators, which are less surely assigned, HSE06 gave a value for 7, and was 0.54 eV off on average (8% of the insulator's calculated gap), mostly too low. That missed our marks, but beat predicting no change between like cases. Against 36 measured valence offsets at insulators, HSE06 was 0.73 eV off on average (36% of their size), mostly too low. That missed our marks, but beat predicting no change between like cases. HSE06's isotropic hyperfine couplings were a median of 22% from 9 measured ones. That missed our marks, but beat predicting no change between like cases. For Si₃N₄ on the polar faces of GaN, the HSE06 barrier for holes from amorphous Si₃N₄ into GaN, at its (0001) face, is 0.10 eV (23%) over the median of 4 laboratories' measurements, which span 1.6 eV. For Si₃N₄ on the polar faces of GaN, the HSE06 barrier for holes from GaN into amorphous Si₃N₄, at its (000-1) face, is 0.51 eV (11% of the latter layer's calculated gap) under the median of 2 laboratories' measurements. At the nitride's K centre (a dangling bond on Si with three N behind it), HSE06 had the neutral's spin on that Si, as measured, at 6 of 6 sites, and the measured negative U at 2 of 6 sites (with no value at 1). The mean of its two levels was 1.22 eV too low (27% of the gap). This is no independent check. "}, {"for": ["25%: a dangling bond on N, backed by two Ga and one Al, with Al₀.₂₅Ga₀.₇₅N"], "about": "Plane-wave PAW DFT, with waves that fade out about a cutoff of 510 eV and end at 561, the one k-point (¼, ¼, ¼) and 0.01 eV of Gaussian smearing. The meta-GGA r²SCAN and the screened hybrid HSE06 each relaxed all the atoms, at a fixed lattice. The learned potential PET-MAD proposed the forms. Each defect is in its lowest held charge, and a group such as OH is whole unless a note says otherwise. A layer's band edges are calculated apart, in the same functional on a k-mesh, and lined up by the potential at its inner atoms. They are the bulk material's, and lack a thin layer's confinement, though a monolayer's are those of the lone sheet. A crystal's have r²SCAN's shift from spin–orbit coupling, which nothing else has, and a glass's lie in the tails of its bands. Against 10 measured activation energies of H₂'s reaction with dangling bonds and of the H's loss, with zero-point terms, HSE06 was 0.35 eV off on average (16% of their size). That missed our marks, but beat predicting no change between like cases. The others' mean misses were: HISS 0.36 eV (17%), r²SCAN 0.39 eV (18%). At the Si and Ge of a channel, its barriers counted from H₂ in the gas were on average 0.33 eV too low (21%), and its energies to free an H atom 0.48 eV too high (18%). Some of the measured barriers count from H₂ dissolved in the oxide, which could move that first error by 0.1 eV (6%) either way. Those are all in Si, SiGe, SiC or SiO₂, and no other material's, passivant's or step's energy was checked. r²SCAN's anharmonic X–H stretches were on average 2.6% from 12 measured ones, some of them on free surfaces. That failed our check, as it did no better between like cases than predicting no change. Against 10 measured levels of dangling bonds at Si and SiC under SiO₂, HSE06 was 0.58 eV off on average (28% of the gap). That failed our check, as it did no better between like cases than predicting no change. On Si its +1/0 levels were on average 0.31 eV too low (28%), and its 0/−1 levels 0.13 eV too high (12%). On SiC those of a C adatom over a second-layer C, which may not be the measured centre, were 2.01 eV too high (62%). On the hollow site, which was tried afterwards, its +1/0 level was 0.43 eV too low (13%), and its 0/−1 level 0.92 eV too high (28%). Against 46 measured levels of main-group defects in bulk crystals, placed in the middle of such stacks' channels, HSE06 gave a value for 43, and was 0.13 eV off on average (7% of the gap). That missed our marks, but beat predicting no change between like cases. Against 24 measured levels of transition metals placed likewise, HSE06 was 0.18 eV off on average (13% of the gap). That passed our check. Against 9 measured levels in insulators, which are less surely assigned, HSE06 gave a value for 7, and was 0.54 eV off on average (8% of the insulator's calculated gap), mostly too low. That missed our marks, but beat predicting no change between like cases. Against 36 measured valence offsets at insulators, HSE06 was 0.73 eV off on average (36% of their size), mostly too low. That missed our marks, but beat predicting no change between like cases. HSE06's isotropic hyperfine couplings were a median of 22% from 9 measured ones. That missed our marks, but beat predicting no change between like cases. For Si₃N₄ on the polar faces of Al₀.₂₅Ga₀.₇₅N, the HSE06 barrier for holes from Al₀.₂₅Ga₀.₇₅N into amorphous Si₃N₄, at its (0001) face, is 0.83 eV (19% of the latter layer's calculated gap) under one laboratory's measurement. For Si₃N₄ on the polar faces of Al₀.₂₅Ga₀.₇₅N, the HSE06 barrier for electrons from Al₀.₂₅Ga₀.₇₅N into amorphous Si₃N₄, at its (0001) face, is 0.70 eV (94%) over one laboratory's measurement. At the nitride's K centre (a dangling bond on Si with three N behind it), HSE06 had the neutral's spin on that Si, as measured, at 6 of 6 sites, and the measured negative U at 2 of 6 sites (with no value at 1). The mean of its two levels was 1.22 eV too low (27% of the gap). This is no independent check. "}], "members": [{"member": "0%: a dangling bond on N, backed by three Ga, with GaN", "note": "At mid-gap HSE06 has the charge −1 when bare, and −2 with the passivant. The stack was built round an H atom at this site, so a larger passivant may have less room than one that was there as the insulator grew. In HSE06's charge −1 the passivant has left the defect's own atoms, and bonds to Si204. In HSE06's charge −2 the passivant has left the defect's own atoms, and bonds to Si204. Bare: In HSE06's charge +1 and −1 every held start rebonded, so that the defect left the site at which it was made, or spread into the glass. A level to a charge that stayed includes that rearrangement, which needn't be undone when the carrier returns. Bare: In r²SCAN charge 0 lies 0.51 eV lower, by its relaxation alone, once the defect has moved to a site nearby, which isn't counted here. Bare: In HSE06's charge +1 the defect's rebonding has left Si222 short of a bond, about 4 Å away and 3.0 Å into the amorphous Si₃N₄ from interface 2, the N face, (000-1), of GaN under Si₃N₄. A carrier on such an atom counts as staying at the defect, but the place given and the model of the images don't follow it there. Bare: In HSE06's charge +1 the stack's own anions have bonded to each other (N173–N237), which takes two holes. A level that makes such a bond may be the stack's own, and the search reaches it beside only some defects. With the passivant: In HSE06's charge −1 and −2 every held start rebonded, so that the defect left the site at which it was made, or spread into the glass. With the passivant: In r²SCAN charge 0 is the lowest in part of the gap, by its relaxation alone, once the defect has moved to a site nearby, which isn't counted here. With the passivant: In charge −1 the atoms ended in different forms in HSE06 and r²SCAN, so part of their difference is one of structure. ", "HSE06": -3.67, "r²SCAN": -3.98}, {"member": "25%: a dangling bond on N, backed by two Ga and one Al, with Al₀.₂₅Ga₀.₇₅N", "note": "At mid-gap HSE06 has the charge −1 when bare, and −2 with the passivant. The stack was built round an H atom at this site, so a larger passivant may have less room than one that was there as the insulator grew. In HSE06's charge 0 the passivant has left the defect's own atoms, and bonds to Si221. In HSE06's charge −1 the passivant has left the defect's own atoms, and bonds to Si221. In HSE06's charge −2 the passivant has left the defect's own atoms, and bonds to Si221. Bare: In HSE06's charge +1 and −1 every held start rebonded, so that the defect left the site at which it was made, or spread into the glass. A level to a charge that stayed includes that rearrangement, which needn't be undone when the carrier returns. Bare: In r²SCAN charge 0 lies 0.50 eV lower, by its relaxation alone, once the defect has moved to a site nearby, which isn't counted here. Bare: In HSE06's charge +1 the stack's own anions have bonded to each other (N173–N237), which takes two holes. A level that makes such a bond may be the stack's own, and the search reaches it beside only some defects. With the passivant: In HSE06's charge 0, −1 and −2 every held start rebonded, so that the defect left the site at which it was made, or spread into the glass. With the passivant: In r²SCAN charge 0 is the lowest in part of the gap, by its relaxation alone, once the defect has moved to a site nearby, which isn't counted here. With the passivant: In HSE06's charge −2 one of the stack's own H atoms has left its bond (N13–H174), which makes another defect. Its energy and levels include that reaction.", "HSE06": -2.52, "r²SCAN": -2.86}], "agreement": {"margin": 0.05, "all methods": {"on_each_member's_sign": {"agree": 2, "disagree": 0}, "on_each_pair's_order": {"agree": 1, "disagree": 0}}, "r²SCAN against HSE06": {"on_each_member's_sign": {"agree": 2, "disagree": 0}, "on_each_pair's_order": {"agree": 1, "disagree": 0}, "mean_difference": -0.325, "mean_absolute_difference_as_percent_of_the_mean_size": 10.5, "mean_absolute_difference_in_changes_between_members_as_percent_of_their_mean_size": 2.6}}}, {"quantity": "the level −1/−2 with the passivant, in eV over the valence edge of the material that each member names"}]}